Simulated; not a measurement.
{"formula": "C9H15NO7S", "space_group": "P1", "property": "band gap under pressure", "method": {"name": "r²SCAN+rVV10, from cells of slightly less and more volume with the shape and atoms relaxed, at 0 K", "program": "dft", "known_error": "In our tests of r²SCAN on nine mostly stiff crystals without moments, the gap's dE/d ln V was on average 1.0 eV from the measured one and its dE/dP 7 meV per GPa, though a soft crystal's error per GPa can be many times that."}, "notes": ["Its molecules, chains or layers are only weakly bound to one another, so the modulus, and any slope per GPa, is rough.", "The remaining notes are on the crystal's structure and ground state.", "In a crystal of molecules, the gap in r²SCAN+rVV10 was typically 35 to 45% narrower than by G₀W₀ in our tests."], "values": {"gap_slope_with_pressure_meV_per_GPa": 155, "gap_slope_with_log_volume_eV": -2.2, "least_direct_gap_slope_with_log_volume_eV": -2.25, "hydrostatic_bulk_modulus_GPa": 14.1}, "structure": {"cell": {"a": 5.954, "b": 6.548, "c": 7.263, "alpha": 80.19, "beta": 84.43, "gamma": 88.48}, "sites": [["C", "1a", 0, 0, 0], ["C", "1a", 0.0205, 0.7904, 0.9345], ["C", "1a", 0.1571, 0.4956, 0.654], ["C", "1a", 0.6021, 0.759, 0.0383], ["C", "1a", 0.6301, 0.0814, 0.8544], ["C", "1a", 0.7543, 0.067, 0.031], ["C", "1a", 0.7929, 0.6551, 0.5412], ["C", "1a", 0.8261, 0.6428, 0.0084], ["C", "1a", 0.9462, 0.6203, 0.6968], ["H", "1a", 0.0973, 0.1169, 0.9011], ["H", "1a", 0.1112, 0.3402, 0.6378], ["H", "1a", 0.1805, 0.7178, 0.9717], ["H", "1a", 0.2273, 0.9605, 0.5456], ["H", "1a", 0.2475, 0.5677, 0.5217], ["H", "1a", 0.2683, 0.4859, 0.7662], ["H", "1a", 0.4528, -0.0098, 0.3737], ["H", "1a", 0.467, 0.6532, 0.1033], ["H", "1a", 0.4931, 0.195, 0.8557], ["H", "1a", 0.6456, 0.7436, 0.5844], ["H", "1a", 0.7401, 0.1158, 0.7241], ["H", "1a", 0.7361, 0.2063, 0.0933], ["H", "1a", 0.7407, 0.5057, 0.5134], ["H", "1a", 0.858, 0.5443, 0.1411], ["H", "1a", 0.8803, 0.7392, 0.4135], ["O", "1a", 0.009, 0.8178, 0.7367], ["O", "1a", 0.1043, 0.9619, 0.176], ["O", "1a", 0.2636, 0.309, 0.1428], ["O", "1a", 0.535, 0.878, 0.8712], ["O", "1a", 0.6362, 0.9034, 0.1576], ["O", "1a", 0.8236, 0.5181, 0.8671], ["O", "1a", 0.9366, 0.2079, 0.3748], ["N", "1a", 0.31, 0.0526, 0.4325], ["S", "1a", 0.146, 0.1539, 0.279]], "relaxed_in": "r²SCAN+rVV10", "starting_structure": "a measured one from the Crystallography Open Database"}, "ground_state": {"method": "r²SCAN+rVV10", "program": "dft", "energy_above_hull_meV_per_atom": 252, "band_gap_eV": 5.66, "magnetic_order": "none"}, "notes_on_the_results": {"notes": ["With 2% less and more volume (steps of 0.02 in ln V), and the shape and atoms relaxed, the pressure changes by +0.31 and −0.26 GPa, which is a bulk modulus of 14.1 GPa. Each 1% of volume changes a by 0.42%, b by 0.28% and c by 0.31%, and the angles too.", "The r²SCAN+rVV10 gap changes by +44 meV when squeezed and by −43 meV when stretched, so dE/d ln V is −2.20 eV and dE/dP is 155.5 meV per GPa.", "The least direct gap changes by +45 meV when squeezed and by −45 meV when stretched, so its dE/d ln V is −2.25 eV and its dE/dP is 159.0 meV per GPa."]}, "run_times": {"this_property": ["r²SCAN+rVV10 relaxation in a fixed cell, 11 runs (33 atoms, 150 k-points): from 31 s (2 steps) to 2.0 min (10 steps) on 16 vCPUs, summing to 14 min.", "r²SCAN+rVV10 single point with band energies, 3 runs (33 atoms, 36 k-points): from 15 s (bands at 66 k-points) to 25 s (bands at 98 k-points) on 16 vCPUs (Intel Xeon), summing to 58 s.", "Together these used 4.0 vCPU-hours."]}}